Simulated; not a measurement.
{"formula": "LiPbF3", "space_group": "R3c", "property": "orbital make-up of the electronic states", "method": {"name": "r²SCAN, with Löwdin's projections of the states", "program": "our DFT code", "known_error": "In our tests on 61 crystals, our DFT code and VASP agreed within 0.05 eV on a centre and 1 point on a share nine times in ten, but another choice of orbitals often changes a share by 10 to 60% of itself, and typically moves a centre by 0.1 eV, or by 0.3 for an early metal's d and 0.7 for a metal's p."}, "notes": ["Our DFT code projects the states on free atoms' orbitals, made orthogonal by Löwdin's method, and our own script averages over energy, so counts and shares are approximate.", "A shell's centre is the mean energy of the middle 80% of its filled states, over all its element's atoms, and its marks are the means around their 10% and 90% points. Its count includes its share of the bonds, so a formally empty shell has one too.", "What a shell has below the lowest energy that is counted, as in the 2s bands of N, O and F, is left out, so its count can be short.", "Energies are from the valence-band top, and states are counted down to −12 eV, or −17 for Pb 6s. A shell may have gaps between its marks, so its centre is a mean and needn't be a level. Weight in a distant band can pull a mark far out, and the centre too.", "The shares of the highest filled and the lowest empty state are means over any states that are degenerate with them. Those within 0.3 eV can differ, since a flatter band nearby can outweigh that state.", "The rest of the states lies in shells that aren't named, such as most elements' outer s, or in no orbital, as between the atoms. Most metals' empty p shells aren't projected on, so their neighbours' counts and shares take in part of that weight.", "These states are calculated without spin–orbit coupling, which would split Pb 6p.", "The remaining notes are on the crystal's structure and ground state.", "Without spin–orbit coupling, the gap in r²SCAN of a halide of Tl or Pb is typically about 10% too narrow.", "With spin–orbit coupling a gap in r²SCAN is usually too narrow, so it needn't be nearer the real one than the gap without."], "values": {"filled_shells": {"Pb 6s": {"electrons_per_atom": 1.9, "centre_eV": -4.28, "lower_mark_eV": -6.1, "upper_mark_eV": -0.2}, "Pb 6p": {"electrons_per_atom": 0.7, "centre_eV": -2.95, "lower_mark_eV": -4.0, "upper_mark_eV": -1.2}, "F 2p": {"electrons_per_atom": 5.7, "centre_eV": -2.18, "lower_mark_eV": -3.7, "upper_mark_eV": -1.0}}, "shares_within_0.3_eV_of_the_valence_band_top_percent": {"F 2p": 65, "Pb 6s": 32, "Pb 6p": 3, "the rest": 1}, "shares_within_0.3_eV_of_the_conduction_band_bottom_percent": {"Pb 6p": 79, "F 2p": 8, "Pb 6s": 1, "the rest": 12}, "shares_of_the_highest_filled_state_percent": {"F 2p": 66, "Pb 6s": 31, "Pb 6p": 2, "the rest": 1}, "shares_of_the_lowest_empty_state_percent": {"Pb 6p": 80, "F 2p": 7, "the rest": 13}}, "structure": {"cell": {"a": 5.564, "c": 13.733}, "sites": [["Li", "6a", 0, 0, 0], ["Pb", "6a", 0, 0, 0.2305], ["F", "18b", 0.0104, 0.4652, 0.2617]], "relaxed_in": "r²SCAN", "starting_structure": "a calculated one, made by putting other elements into a structure from the Materials Project or the Crystallography Open Database and relaxing it with the learned potential PET-OMat"}, "ground_state": {"method": "r²SCAN", "program": "our DFT code", "energy_above_hull_meV_per_atom": 10, "magnetic_order": "none"}, "run_times": {"this_property": ["Our DFT code, r²SCAN single point with density of states (10 atoms, 6×6×6 k-mesh, 12×12×12 k-mesh for the density of states): 23 s on 16 vCPUs (Intel Xeon)."]}}